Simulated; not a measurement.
{"material": "amorphous Hf₆₅Lu₁₅Al₁₂Ta₈ oxide", "family": "amorphous high-κ oxides", "design": {"base": "Hf", "second": "Al", "second_percent": 12, "third": "Ta", "third_percent": 8, "fourth": "Lu", "fourth_percent": 15, "nitrogen": 0}, "nominal_atomic_percent": {"Al": 4.13, "Hf": 22.38, "Lu": 5.16, "O": 65.58, "Ta": 2.75}, "method": "One cell of this glass, which learned potentials quenched from the melt and DFT then relaxed. One cell's values scatter about the glass's. Springs kept the hot anions from pairing. So fast a quench leaves more disorder than a real glass has, and the composition may really crystallise or unmix. VASP then calculated the cells in r²SCAN+rVV10 at one k-point, without spin. A cell counts as relaxed if no force is over 0.15 eV/Å. A learned potential proposes how the ions follow a strain or a field, and directions in which it slides are pinned. That can leave one cell's modulus a fifth too high. The moduli are Voigt's averages, an upper bound. Neighbours are counted within 1.32 times the cation's usual distance to its three nearest anions, and their means are over the cations. The mean bond length averages each kind of bond's median. The formation energy is from the elements' crystals and molecules, whose runs had their own cutoff and k-meshes, with no correction. The electrons' responses are plain r²SCAN's. The spectrum is of independent electrons on a finer mesh, with the empty bands raised by HSE06's shift. Tauc's line is fitted where α is 30,000 to 200,000 per cm, and no gap is given where it ends well below the cells' lowest transitions. The index is at 633 nm, from ε∞ in a finite field, with that spectrum's dispersion.", "check_against_measurements": {"summary": "Against measurements on dense films and bulk glasses of oxides and oxynitrides, this method's mean error, and its root-mean-square error in a change, were: density 1% low and 5% (45 cases); Young's modulus 18% low and 21% (29 cases); index 1% high and 3% (34 cases); dielectric constant κ 3% low and 37% (76 cases); Tauc gap 13% low and 23% (31 cases, and 1 with no value). Over amorphous materials of all sorts, they were 1% high and 2% for 50 bond lengths, and 1% high and 13% for 53 coordination numbers. No formation energy or thermal conductivity was compared.", "properties": {"density": {"bar": "met", "least_change_taken_as_resolved": "12%"}, "Young's modulus": {"bar": "missed, with an error in a change of 21% (23% among films), against a bar of 11% and 64% for predicting no change", "least_change_taken_as_resolved": "26%"}, "refractive index": {"bar": "missed, with an error in a change of 4.1% among films, against a bar of 3.5% and 19% for predicting no change", "least_change_taken_as_resolved": "7%"}, "dielectric constant κ": {"bar": "missed, with an error in a change of 37% (45% among films), against a bar of 15% and 90% for predicting no change", "least_change_taken_as_resolved": "57%"}, "Tauc gap": {"bar": "missed, with an error in a change of 23%, against a bar of 9% and 39% for predicting no change", "least_change_taken_as_resolved": "26%"}, "mean bond length": {"bar": "missed, with an error in a change of 2.7% among films, against a bar of 2% and 22% for predicting no change", "least_change_taken_as_resolved": "4%"}, "mean coordination number": {"bar": "missed, with an error in a change of 13% (15% among films), against a bar of 10% and 69% for predicting no change", "least_change_taken_as_resolved": "17%"}}}, "atoms_in_the_cell": {"Al": 4, "Hf": 22, "Lu": 5, "O": 65, "Ta": 3}, "density_g_per_cm3": 8.968, "youngs_modulus_gpa": 150.765, "mean_coordination": 6.235, "mean_bond_length_angstrom": 2.089, "formation_energy_ev_per_atom": -3.642, "static_dielectric_constant": 17.797, "refractive_index": 2.062, "tauc_gap_ev": 5.409, "bulk_modulus_gpa": 135.209, "shear_modulus_gpa": 57.362, "electronic_dielectric_constant": 4.129, "hse06_gap_between_levels_at_gamma_ev": 5.145, "failures": [], "structure_from_the_learned_potential": {"cubic_cell_side_angstrom": 10.651, "positions_angstrom": {"Al": [[4.977, 6.397, 2.679], [7.198, 8.299, 1.525], [0.569, 0.325, 4.833], [7.111, 8.892, 4.696]], "Hf": [[1.96, 3.491, 4.644], [2.736, 1.087, 6.734], [6.886, 3.646, 3.114], [5.9, 0.127, 2.561], [2.051, 6.702, 6.935], [9.186, 6.404, 8.026], [5.699, 2.455, 0.022], [2.925, 1.16, 2.71], [6.693, 5.619, 5.387], [2.197, 7.082, 3.201], [10.37, 8.293, 5.105], [9.983, 5.097, 3.09], [4.237, 4.091, 8.282], [0.779, 3.479, 7.725], [10.416, 8.854, 1.629], [7.434, 3.479, 7.885], [9.079, 2.578, 5.346], [10.298, 1.792, 2.249], [3.958, 9.223, 5.111], [0.351, 9.556, 8.492], [5.285, 7.157, 7.976], [5.736, 1.561, 5.713]], "Lu": [[7.912, 9.949, 7.659], [2.557, 4.315, 1.265], [2.478, 7.751, 10.386], [2.715, 1.264, 10.043], [7.211, 5.609, 0.041]], "O": [[1.826, 0.297, 8.356], [1.584, 7.934, 8.397], [9.481, 2.48, 0.401], [1.085, 5.683, 0.305], [9.437, 3.001, 7.335], [7.136, 3.385, 5.365], [6.286, 7.537, 5.431], [6.296, 3.978, 1.276], [2.771, 2.694, 8.043], [0.437, 3.699, 1.794], [2.006, 4.66, 6.412], [5.99, 1.892, 3.659], [1.633, 5.202, 3.484], [4.45, 0.117, 6.546], [6.008, 4.262, 9.347], [0.901, 3.073, 9.713], [9.597, 1.005, 4.345], [10.481, 3.939, 4.759], [0.224, 9.887, 6.3], [5.885, 9.138, 8.013], [8.713, 4.705, 9.381], [7.361, 9.206, 3.0], [1.879, 7.799, 5.085], [1.74, 8.225, 1.712], [5.936, 10.196, 4.765], [7.585, 1.198, 6.544], [1.186, 1.719, 3.691], [0.529, 9.129, 10.436], [1.58, 1.155, 1.253], [8.769, 7.975, 0.92], [2.379, 10.547, 5.043], [10.573, 6.793, 6.441], [5.55, 2.742, 7.373], [9.322, 8.397, 8.241], [3.366, 9.789, 10.31], [6.338, 6.798, 1.671], [7.031, 1.254, 1.182], [8.121, 5.277, 6.796], [0.965, 2.038, 6.121], [10.445, 7.117, 3.27], [4.674, 7.745, 9.793], [4.468, 1.35, 1.368], [3.151, 3.147, 2.944], [3.407, 5.924, 8.453], [5.866, 9.377, 0.984], [0.24, 5.281, 8.53], [7.176, 6.781, 8.812], [8.523, 8.898, 5.645], [4.138, 7.596, 3.719], [7.432, 2.188, 9.444], [3.526, 6.141, 1.705], [3.81, 7.854, 6.657], [0.239, 9.644, 3.569], [5.389, 5.323, 6.925], [8.796, 3.018, 3.071], [9.547, 0.373, 8.904], [7.277, 10.192, 9.775], [9.522, 0.093, 1.345], [5.49, 5.08, 3.771], [9.09, 5.186, 1.208], [4.047, 10.189, 3.148], [4.901, 0.934, 9.453], [3.635, 2.415, 5.391], [3.798, 3.373, 10.325], [8.091, 5.382, 3.848]], "Ta": [[5.234, 9.692, 9.805], [10.362, 4.41, 10.539], [8.527, 0.883, 10.443]]}}, "structure_relaxed_by_dft": {"cubic_cell_side_angstrom": 10.633, "positions_angstrom": {"Al": [[4.971, 6.395, 2.666], [7.193, 8.294, 1.513], [0.555, 0.351, 4.844], [7.096, 8.875, 4.689]], "Hf": [[1.962, 3.489, 4.638], [2.725, 1.069, 6.736], [6.876, 3.642, 3.093], [5.897, 0.131, 2.556], [2.055, 6.689, 6.92], [9.168, 6.377, 7.995], [5.68, 2.45, 0.019], [2.912, 1.133, 2.737], [6.667, 5.603, 5.372], [2.197, 7.066, 3.198], [10.366, 8.283, 5.091], [9.965, 5.085, 3.089], [4.219, 4.086, 8.258], [0.78, 3.462, 7.715], [10.396, 8.837, 1.633], [7.418, 3.444, 7.868], [9.04, 2.597, 5.331], [10.29, 1.781, 2.248], [3.944, 9.209, 5.098], [0.353, 9.527, 8.492], [5.282, 7.149, 7.943], [5.695, 1.576, 5.688]], "Lu": [[7.912, 9.943, 7.628], [2.55, 4.296, 1.255], [2.495, 7.708, 10.378], [2.706, 1.258, 10.053], [7.189, 5.603, 0.033]], "O": [[1.829, 0.278, 8.355], [1.58, 7.908, 8.382], [9.456, 2.488, 0.408], [1.077, 5.689, 0.313], [9.431, 3.013, 7.315], [7.091, 3.391, 5.328], [6.275, 7.532, 5.459], [6.27, 3.981, 1.26], [2.764, 2.673, 8.027], [0.437, 3.688, 1.792], [2.03, 4.641, 6.418], [5.96, 1.902, 3.639], [1.624, 5.189, 3.476], [4.437, 0.102, 6.534], [5.988, 4.246, 9.319], [0.902, 3.049, 9.706], [9.569, 1.019, 4.337], [10.471, 3.944, 4.766], [0.223, 9.879, 6.298], [5.878, 9.124, 7.982], [8.696, 4.686, 9.358], [7.353, 9.188, 2.994], [1.88, 7.804, 5.074], [1.738, 8.228, 1.729], [5.947, 10.195, 4.761], [7.564, 1.258, 6.562], [1.179, 1.737, 3.698], [0.522, 9.104, 10.424], [1.554, 1.131, 1.277], [8.756, 7.958, 0.895], [2.371, 10.546, 5.012], [10.567, 6.765, 6.419], [5.525, 2.748, 7.353], [9.31, 8.372, 8.212], [3.368, 9.755, 10.291], [6.332, 6.798, 1.67], [7.019, 1.267, 1.188], [8.106, 5.25, 6.766], [0.964, 2.019, 6.112], [10.431, 7.118, 3.262], [4.711, 7.713, 9.783], [4.439, 1.338, 1.37], [3.142, 3.131, 2.943], [3.403, 5.928, 8.45], [5.861, 9.37, 0.981], [0.237, 5.251, 8.525], [7.172, 6.754, 8.755], [8.514, 8.878, 5.632], [4.141, 7.571, 3.725], [7.411, 2.18, 9.43], [3.52, 6.142, 1.69], [3.798, 7.839, 6.641], [0.231, 9.653, 3.564], [5.362, 5.313, 6.901], [8.794, 3.034, 3.071], [9.539, 0.377, 8.886], [7.267, 10.175, 9.757], [9.502, 0.092, 1.339], [5.483, 5.076, 3.746], [9.067, 5.167, 1.211], [4.057, 10.145, 3.147], [4.9, 0.935, 9.439], [3.646, 2.401, 5.387], [3.782, 3.361, 10.303], [8.084, 5.38, 3.849]], "Ta": [[5.237, 9.669, 9.781], [10.336, 4.399, 10.519], [8.515, 0.887, 10.425]]}}, "run_times": ["melt and quench on the learned potential PET-MAD-S 1.6 (with VASP's single points, to correct its pressure), 6 runs (99 to 101 atoms): 9,806 to 13,477 s each on 4 vCPUs (AMD EPYC).", "r²SCAN+rVV10 relaxation in VASP, 6 runs (99 to 101 atoms): 978 to 4,773 s each on 16 vCPUs (AMD EPYC, Intel Xeon).", "r²SCAN response to a field in VASP, 4 runs (99 to 101 atoms): 2,357 to 3,168 s each on 16 vCPUs (AMD EPYC).", "r²SCAN+rVV10 force constants in VASP, 4 runs (99 to 101 atoms): 610 to 1,443 s each on 16 vCPUs (AMD EPYC).", "r²SCAN+rVV10 elastic constants in VASP, 6 runs (99 to 101 atoms): 1,210 to 2,016 s each on 16 vCPUs (AMD EPYC, Intel Xeon).", "HSE06 levels in VASP, 4 runs (99 to 101 atoms): 307 to 602 s each on 16 vCPUs (AMD EPYC).", "r²SCAN optical spectrum in VASP, 4 runs (99 to 101 atoms): 913 to 1,335 s each on 16 vCPUs (AMD EPYC)."]}